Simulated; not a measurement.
{"formula": "Li2ZnSnF6", "space_group": "R3", "property": "refractive index and optical absorption", "method": {"name": "r²SCAN by independent particles, moved to HSE06's gap, without excitons, local fields, phonons or spin–orbit coupling", "program": "dft", "known_error": "In our tests on 54 crystals with direct gaps over 1.2 eV, it missed the refractive index measured below the gap by 3% on average, while Abbe numbers were about a quarter too high, and absorption near the edge was often only half the measured."}, "notes": ["The onsets rest on HSE06's gap, which is too narrow in such halides, and leave out excitons, which lower a real edge and so take back part of that error. In our tests on five, that gap lay from 1.5 eV under the measured edge of absorption to 0.3 above it.", "Coordinates of k are in the reciprocal axes of the conventional cell.", "The remaining notes are on the crystal's structure and ground state.", "The gap of a halide in r²SCAN is typically 25 to 35% too narrow, by our tests."], "values": {"refractive_index_at_long_wavelengths": 1.68, "electronic_permittivity": 2.84, "refractive_index_at_589_nm": 1.72, "birefringence_at_long_wavelengths": 0.002, "birefringence_at_589_nm": 0.007, "abbe_number": 28, "onset_of_direct_absorption_at_1_per_μm_eV": 5.01, "onset_above_band_gap_eV": 0.45, "onset_of_direct_absorption_at_10_per_μm_eV": 5.18, "direct_absorption_at_589_nm_per_μm": 0, "efficiency_of_an_ideal_solar_cell_0.5_μm_thick_by_direct_absorption_percent": 0.0}, "structure": {"cell": {"a": 5.327, "c": 14.014}, "sites": [["Li", "3a", 0, 0, 0], ["Li", "3a", 0, 0, 0.4989], ["Zn", "3a", 0, 0, 0.7048], ["Sn", "3a", 0, 0, 0.2233], ["F", "9b", 0.0033, 0.3143, 0.1017], ["F", "9b", 0.0181, 0.578, 0.2693]], "relaxed_in": "r²SCAN", "starting_structure": "a calculated one from the Alexandria database"}, "ground_state": {"method": "r²SCAN", "program": "dft", "energy_above_hull_meV_per_atom": 77, "magnetic_order": "none"}, "notes_on_the_results": {"notes": ["Every transition is moved up by 0.89 eV, which makes the least direct gap 5.01 eV, as in HSE06. The band gap in HSE06 is 4.57 eV, and without phonons nothing is absorbed between the two.", "The transition across r²SCAN's least direct gap, at the zone-boundary point k = (0, 0, 1.5), is allowed: its Kane energy 2|p|²/m is 2.22 eV, as a mean over polarisations (0.00 across c and 6.7 along c).", "Some polarisation reaches 1 per μm at 5.01 eV, and at 5.41 eV all of them do, a spread of 0.40 eV. By axis, it is first reached at 5.41 eV across c and 5.01 eV along c.", "Up to 12 eV, the mean ε₂, smoothed by 0.1 eV, has peaks of 4.9 at 5.7 eV, 2.4 at 8.8 eV and 1.9 at 10.0 eV."]}, "run_times": {"this_property": ["HSE06 single point with band energies (10 atoms, 4×4×4 k-mesh, bands at 1 k-point): 10 s on 16 vCPUs (Intel Xeon).", "r²SCAN single point with independent-particle optics (10 atoms, 162 k-points, 81-point k-mesh for the optics, 65 bands, k·p interpolation between the k-points): 24 s on 4 vCPUs (Intel Xeon).", "r²SCAN single point with independent-particle optics (10 atoms, 162 k-points, 1 k-point for the optics, 17 empty bands): 13 s on 4 vCPUs (Intel Xeon).", "Together these used 5.1 vCPU-minutes."]}}